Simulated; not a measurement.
{"formula": "Nb3V8Al", "space_group": "P3m1", "property": "plasma frequency and Fermi velocity", "method": {"name": "r²SCAN", "program": "The DFT code and BoltzTraP2 26.3.1", "known_error": "In our tests on 28 metals, its plasma frequencies missed the measured ones by 13% in the median and were mostly too high, most of all in the magnets Fe and FeSn, at 1.7 and 2.6 times the measured."}, "notes": ["BoltzTraP2 interpolated the bands from 357 irreducible k-points. The sums over the Fermi surface are at 300 K, without spin–orbit coupling. The plasma frequency is Drude's, unscreened. All electrons are taken to have one mean free path λ, which isn't calculated. Correlations that make electrons heavier are left out."], "structure": {"cell": {"a": 5.012, "c": 8.189}, "sites": [["Nb", "1a", 0, 0, 0], ["Nb", "1a", 0, 0, 0.3742], ["Nb", "1b", "1/3", "2/3", 0.4995], ["V", "1c", "2/3", "1/3", 0.439], ["V", "1c", "2/3", "1/3", 0.9403], ["V", "3d", 0.4981, 0.5019, 0.1855], ["V", "3d", 0.8366, 0.1634, 0.6865], ["Al", "1b", "1/3", "2/3", 0.8738]], "relaxed_in": "r²SCAN", "starting_structure": "a calculated one from the Alexandria database"}, "values": {"plasma_frequency_eV": 2.65, "rms_fermi_velocity_1e5_m_per_s": 1.83, "resistivity_times_mean_free_path_1e-16_ohm_m2": 14.3, "lowest_plasma_frequency_eV": 1.51, "highest_plasma_frequency_eV": 3.07, "resistivity_times_mean_free_path_along_best_axis_1e-16_ohm_m2": 11.0, "resistivity_times_mean_free_path_along_worst_axis_1e-16_ohm_m2": 34.6}, "ground_state": {"method": "r²SCAN", "program": "dft", "energy_above_hull_meV_per_atom": 108, "magnetic_order": "none"}, "notes_on_the_results": {"notes": ["The plasma frequency is 3.07 eV in the ab plane and 1.51 along c, with a root mean square of 2.65. On their own k-mesh, these sums have 1.20 states per eV and atom at the Fermi level.", "The resistivity times λ is 11.0 × 10⁻¹⁶ Ω m² in the ab plane and 34.6 along c, with a harmonic mean of 14.3."]}, "run_times": {"this_property": ["r²SCAN single point with band energies (12 atoms, 288 k-points, bands at 54 k-points): 61 s on 4 vCPUs (Intel Xeon).", "r²SCAN single point with band energies, 4 runs (12 atoms, 288 k-points): from 16 s (bands at 147 k-points) to 38 s (bands at 357 k-points) on 16 vCPUs, summing to 95 s.", "BoltzTraP2, band interpolation and Boltzmann transport, 3 runs (12 atoms, 10 bands): from 4 s (54 irreducible k-points) to 6 s (357 irreducible k-points) on 4 vCPUs (AMD EPYC), summing to 15 s.", "Together these used 30 vCPU-minutes."]}}